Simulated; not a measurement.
{"formula": "CaAl2SiO6", "space_group": "C2", "property": "second-order optical susceptibility", "method": {"name": "r²SCAN perturbation theory to third order, for the electrons at low frequency with the ions held", "program": "The DFT code, with our own scripts for the figures over directions", "known_error": "In our tests on 17 crystals with gaps over 1.5 eV in r²SCAN, a main entry was typically 15% from the one measured with infrared light and at worst 3 times it, in NaNO₂, and small entries were far rougher."}, "notes": ["The response has local fields but no excitons, and keeps r²SCAN's own gap, which is about 5.5 eV on its k-mesh, though a mesh can miss the band edges.", "d is half of χ⁽²⁾, in Voigt's notation with x along a, y along b and z normal to both. Symmetry, and Kleinman's at low frequency, gives the entries that aren't listed, and all change sign in the inverted crystal.", "A powder's d is Kurtz and Perry's root mean square over orientations, which ignores phase matching. The largest d is a size, without its sign.", "Miller's ratio is the powder's d over the cube of the mean linear susceptibility.", "The remaining notes are on the crystal's structure and ground state.", "The gap in r²SCAN is typically 20 to 30% too narrow, by our tests."], "structure": {"cell": {"a": 9.604, "b": 8.633, "c": 5.281, "beta": 105.93}, "sites": [["Ca", "2a", 0, 0, 0], ["Ca", "2b", 0, 0.3775, 0.5], ["Al", "2a", 0, 0.5996, 0], ["Al", "2b", 0, 0.7789, 0.5], ["Al", "4c", 0.2146, 0.2878, 0.0368], ["Si", "4c", 0.2091, 0.0931, 0.5323], ["O", "4c", 0.0959, 0.7712, 0.8627], ["O", "4c", 0.1134, 0.6071, 0.3825], ["O", "4c", 0.1283, 0.4597, 0.928], ["O", "4c", 0.1389, 0.9244, 0.4458], ["O", "4c", 0.1431, 0.2031, 0.2756], ["O", "4c", 0.1459, 0.1636, 0.7628]], "relaxed_in": "r²SCAN", "starting_structure": "a calculated one from the Open Quantum Materials Database"}, "values": {"powder_d_pm_per_V": 0.27, "largest_d_with_pump_and_harmonic_polarised_alike_pm_per_V": 0.49, "light_polarised_for_that_d": "along b", "d_pm_per_V": {"d22": -0.49, "d23": 0.34, "d16": 0.03, "d14": 0.02}, "refractive_indices_for_light_polarised": {"at θ = 67° from z and φ = 180° from x": 1.712, "along b": 1.722, "at θ = 23° from z and φ = 0° from x": 1.746}, "miller_ratio_pm_per_V": 0.034}, "measured": ["Measured on CaAl2SiO6 (clinopyroxene, C2/c): refractive index 1.735 (at 589 nm, greatest principal value).", "Measured on CaAl2SiO6 (clinopyroxene, C2/c): refractive index 1.71 (at 589 nm, least principal value)."], "ground_state": {"method": "r²SCAN", "program": "dft", "energy_above_hull_meV_per_atom": 21, "magnetic_order": "none"}, "run_times": {"this_property": ["r²SCAN DFPT Raman tensors and χ⁽²⁾ with their ground state (20 atoms, 3×3×3 k-mesh, 80-point k-mesh for the density and further k-points of its own for the field's response): 99 s on 16 vCPUs (Intel Xeon)."]}}